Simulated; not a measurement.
{"formula": "BaLa2Ag", "space_group": "P4mm", "property": "plasma frequency and Fermi velocity", "method": {"name": "r²SCAN", "program": "The DFT code and BoltzTraP2 26.3.1", "known_error": "In our tests on 28 metals, its plasma frequencies missed the measured ones by 13% in the median and were mostly too high, most of all in the magnets Fe and FeSn, at 1.7 and 2.6 times the measured."}, "notes": ["BoltzTraP2 interpolated the bands from 355 irreducible k-points. The sums over the Fermi surface are at 300 K, without spin–orbit coupling. The plasma frequency is Drude's, unscreened. All electrons are taken to have one mean free path λ, which isn't calculated. Correlations that make electrons heavier are left out.", "These are the figures of the magnetic order that is given, and can change much with that order.", "The remaining notes are on the crystal's structure and ground state.", "r²SCAN can give a metal moments that are too large, or that the real one lacks, and can choose the wrong order."], "caution": "The crystal's structure or ground state is in some doubt; see the notes after the results.", "values": {"plasma_frequency_eV": 3.01, "rms_fermi_velocity_1e5_m_per_s": 3.96, "resistivity_times_mean_free_path_1e-16_ohm_m2": 22.3, "lowest_plasma_frequency_eV": 2.58, "highest_plasma_frequency_eV": 3.2, "resistivity_times_mean_free_path_along_best_axis_1e-16_ohm_m2": 19.5, "resistivity_times_mean_free_path_along_worst_axis_1e-16_ohm_m2": 30.9, "spin_polarisation_of_current_percent": 1}, "structure": {"cell": {"a": 3.92, "c": 9.839}, "sites": [["Ba", "1a", 0, 0, 0], ["La", "1a", 0, 0, 0.3965], ["La", "1b", 0.5, 0.5, 0.6468], ["Ag", "1b", 0.5, 0.5, 0.2304]], "relaxed_in": "r²SCAN", "starting_structure": "a calculated one from the Alexandria database"}, "ground_state": {"method": "r²SCAN", "program": "dft", "energy_above_hull_meV_per_atom": 52, "magnetic_order": "ferromagnetic", "kind_of_order_is_decided_in_this_method": false}, "notes_on_the_results": {"notes": ["The plasma frequency is 3.20 eV in the ab plane and 2.58 along c, with a root mean square of 3.01.", "The resistivity times λ is 19.5 × 10⁻¹⁶ Ω m² in the ab plane and 30.9 along c, with a harmonic mean of 22.3.", "The mean plasma frequency is 2.13 eV for the majority spin and 2.12 eV for the minority spin, which add in squares. In these sums the two spins have 0.46 and 0.37 states per eV and atom, with root-mean-square velocities of 3.77 and 4.18 × 10⁵ m/s. With one relaxation time, the current's spin polarisation is 1%, in favour of the majority spin.", "The remaining notes are on the crystal's structure and ground state.", "The magnetic order is undecided, since the lowest states are too close to rank with confidence."]}, "run_times": {"this_property": ["r²SCAN single point with band energies, 5 runs (4 atoms, 1,568 k-points, spin-polarised): from 30 s (bands at 140 k-points) to 71 s (bands at 355 k-points) on 16 vCPUs, summing to 4.0 min.", "BoltzTraP2, band interpolation and Boltzmann transport, 3 runs (4 atoms, 9 bands): from 4 s (60 irreducible k-points) to 4 s (355 irreducible k-points) on 4 vCPUs (AMD EPYC), summing to 12 s.", "Together these used 64 vCPU-minutes."]}}